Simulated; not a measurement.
{"formula": "Ga2Al2GeO8", "space_group": "C2/m", "property": "spin–orbit splittings at the band edges", "method": {"name": "r²SCAN with spin–orbit coupling", "program": "dft", "known_error": "In our tests on 11 semiconductors with no atom heavier than tellurium, r²SCAN's split-off energies were typically 5% under the measured ones (in Carrier and Wei, arXiv:cond-mat/0403409), while its gaps are usually too narrow, and its spin splittings have had only one test against measurement (Sakano et al., arXiv:1205.3005)."}, "notes": ["The bands, and so the gap, were made self-consistent with spin–orbit coupling, with no atom moved.", "The crystal has an inversion, which with time reversal keeps every level twofold, so no band's spins are split.", "Coordinates of k are in the reciprocal axes of the conventional cell.", "The remaining notes are on the crystal's structure and ground state.", "The gap in r²SCAN is typically 20 to 30% too narrow, by our tests."], "values": {"r²SCAN_gap_without_the_coupling_eV": 3.79, "r²SCAN_gap_with_the_coupling_eV": 3.79, "valence_top_at": "near k = (0.58, 0, −0.25)", "conduction_bottom_at": "Γ", "valence_spin_splitting_meV": 0, "valence_spin_splitting_coefficient_α_eV_Å": 0, "conduction_spin_splitting_meV": 0, "conduction_spin_splitting_coefficient_α_eV_Å": 0}, "structure": {"cell": {"a": 11.919, "b": 2.943, "c": 9.282, "beta": 125.06}, "sites": [["Ga", "4i", 0.4603, 0, 0.2836], ["Al", "4i", 0.2438, 0, 0.6362], ["Ge", "2a", 0, 0, 0], ["O", "4i", 0.1155, 0, 0.6905], ["O", "4i", 0.1596, 0, 0.2228], ["O", "4i", 0.3517, 0, 0.5364], ["O", "4i", 0.4339, 0, 0.0677]], "relaxed_in": "r²SCAN", "starting_structure": "a calculated one from the Open Quantum Materials Database"}, "ground_state": {"method": "r²SCAN", "program": "dft", "energy_above_hull_meV_per_atom": 5, "magnetic_order": "none"}, "notes_on_the_results": {"notes": ["Without the coupling, neither edge is a threefold level that lies clear of the other bands, so no split-off energy is given."]}, "run_times": {"this_property": ["r²SCAN+SOC single point with band energies (13 atoms, 81 k-points, with a search for the band edges over many further k-points): 18 s on 16 vCPUs (AMD EPYC)."]}}